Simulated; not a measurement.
{"formula": "AgGaS2", "space_group": "I-42d", "property": "Seebeck coefficient against doping and temperature", "of": {"carriers": "electrons"}, "method": {"name": "Boltzmann equation at a constant relaxation time, on r²SCAN's bands with spin–orbit coupling", "program": "The DFT code and BoltzTraP2 26.3.1"}, "notes": ["BoltzTraP2 interpolated the bands from 152 k-points that symmetry leaves distinct, and misses further points near the edges by about 1 meV.", "Each mass is that of one parabolic band with as many electrons and the same conductivity or Seebeck coefficient.", "The values without an axis are for grains of all orientations side by side.", "While one sign of carrier conducts, the coefficient depends on how the relaxation time changes with energy, and not on its length. The second set of values has scattering in proportion to the density of states, which in doped crystals missed measurements by more, nearly always falling short, and sometimes had the wrong sign.", "The highest power factor is sought among the dopings of 10¹⁷ to 10²¹ per cm³ that give the coefficient the carriers' own sign, and leave the Fermi level within 0.5 eV of the gap.", "Doping only moves the Fermi level in the static crystal's bands, which is crude at 10²¹ per cm³. Phonon drag and polarons are left out, and whether the crystal can be so doped or so heated isn't calculated.", "The remaining notes are on the crystal's structure and ground state.", "r²SCAN puts Cu's and Ag's filled d levels too high, so such a compound's gap is typically 0.6 to 1.1 eV too narrow, and can close."], "caution": "Some of these results are doubtful; see the notes after them.", "values": {"net_doping_per_cm3": [1e+18, 1e+19, 1e+20, 1e+21], "seebeck_coefficient_microvolt_per_K": {"300 K": [-278, -110, -30, null], "600 K": [-369, -183, -59, null], "900 K": [-425, -234, -87, null]}, "seebeck_coefficient_with_scattering_by_density_of_states_microvolt_per_K": {"300 K": [-227, -72, -10, null], "600 K": [-313, -132, -22, null], "900 K": [-365, -176, -37, null]}, "seebeck_coefficient_by_axis_microvolt_per_K": {"a": {"300 K": [-278, -110, -30, null], "600 K": [-369, -184, -59, null], "900 K": [-425, -234, -87, null]}, "c": {"300 K": [-277, -110, -29, null], "600 K": [-368, -183, -59, null], "900 K": [-424, -234, -86, null]}}, "conductivity_over_relaxation_time_1e18_per_ohm_m_s": {"300 K": [0.15, 1.4, 10, null], "600 K": [0.14, 1.3, 10, null], "900 K": [0.13, 1.2, 9.9, null]}, "conductivity_over_relaxation_time_by_axis_1e18_per_ohm_m_s": {"a": {"300 K": [0.14, 1.3, 10, null], "600 K": [0.13, 1.3, 10, null], "900 K": [0.12, 1.2, 9.7, null]}, "c": {"300 K": [0.15, 1.4, 11, null], "600 K": [0.14, 1.4, 11, null], "900 K": [0.13, 1.3, 10, null]}}, "undoped_seebeck_coefficient_microvolt_per_K": {"900 K": -690}, "undoped_seebeck_coefficient_with_scattering_by_density_of_states_microvolt_per_K": {"900 K": -846}, "undoped_seebeck_coefficient_by_axis_microvolt_per_K": {"a": {"900 K": -675}, "c": {"900 K": -718}}, "undoped_conductivity_over_relaxation_time_1e18_per_ohm_m_s": {"900 K": 0.00049}, "undoped_conductivity_over_relaxation_time_by_axis_1e18_per_ohm_m_s": {"a": {"900 K": 0.00048}, "c": {"900 K": 0.00051}}, "undoped_carriers_of_each_sign_per_cm3": {"900 K": 3500000000000000.0}, "fermi_level_above_the_conduction_band_bottom_eV": {"300 K": [-0.01, 0.08, 0.35, null], "600 K": [-0.09, 0.05, 0.34, null], "900 K": [-0.19, 0.01, 0.33, null]}, "conductivity_mass_in_electron_masses": {"300 K": [0.19, 0.2, 0.27, null], "600 K": [0.21, 0.22, 0.27, null], "900 K": [0.22, 0.23, 0.28, null]}, "seebeck_mass_in_electron_masses": {"300 K": [0.18, 0.19, 0.21, null], "600 K": [0.19, 0.19, 0.22, null], "900 K": [0.2, 0.2, 0.22, null]}, "highest_power_factor_over_relaxation_time_1e10_W_per_m_K2_s": {"300 K": 1.7, "600 K": 4.6, "900 K": 8.3}, "doping_at_that_power_factor_per_cm3": {"300 K": 7e+18, "600 K": 2e+19, "900 K": 4e+19}, "seebeck_coefficient_at_that_power_factor_microvolt_per_K": {"300 K": -136, "600 K": -136, "900 K": -138}, "gap_of_these_bands_eV": 1.56}, "structure": {"cell": {"a": 5.756, "c": 10.391}, "sites": [["Ag", "4a", 0, 0, 0], ["Ga", "4b", 0, 0, 0.5], ["S", "8d", 0.2893, 0.25, 0.125]], "relaxed_in": "r²SCAN", "starting_structure": "a measured one from the Crystallography Open Database"}, "ground_state": {"method": "r²SCAN", "program": "dft", "energy_above_hull_meV_per_atom": 0, "magnetic_order": "none"}, "notes_on_the_results": {"notes": ["The bands have a gap of 1.56 eV, against a gap of 1.57 eV without spin–orbit coupling.", "Within 0.3 eV of their bottom, the conduction bands have minima at Γ (one valley).", "The undoped values hang on the gap, and the coefficient above all on the assumption that electrons and holes have the same relaxation time. At 900 K they hold only for a perfect crystal, since a real one's defects can outnumber so few carriers. At 900 K the coefficient can be tens of μV/K off, since the sums count no state over 18 kT from the Fermi level. At 300 and 600 K the gap is too wide for the sums to give them.", "A null Seebeck coefficient at one doping is where the Fermi level would lie over 0.5 eV beyond the gap, which wasn't calculated."], "on_the_method": {"known_error": "In our only tests with gaps over 1 eV in r²SCAN, on three oxides and TiCoSb, whose gaps reach 2.2 eV, it fell short of all 14 measured coefficients, typically by a third."}}, "run_times": {"this_property": ["r²SCAN+SOC single point with band energies, 3 runs (8 atoms, 75 k-points): from 12 s (bands at 30 k-points) to 21 s (bands at 61 k-points) on 16 vCPUs (AMD EPYC), summing to 49 s.", "r²SCAN+SOC single point with band energies (8 atoms, 75 k-points, bands at 3 k-points): 14 s on 4 vCPUs (AMD EPYC).", "BoltzTraP2, band interpolation and Boltzmann transport (8 atoms, 10 bands, 152 irreducible k-points): 10 s on 4 vCPUs (AMD EPYC).", "BoltzTraP2, band interpolation and search for valleys (8 atoms, 10 bands, 152 irreducible k-points): 12 s on 4 vCPUs (AMD EPYC).", "Together these used 15 vCPU-minutes."]}}